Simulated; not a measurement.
{"formula": "C15H21BrO", "space_group": "P2_1", "property": "band gap", "method": {"name": "HSE06, without phonons or spin–orbit coupling, but for the values that name the coupling", "program": "dft", "known_error": "In our tests on crystals of molecules or rare-gas atoms, HSE06's gap was 2 to 4.6 eV narrower than our G₀W₀'s and 3.8 narrower than one measured band gap, though 0.3 above one edge of absorption."}, "notes": ["Coordinates of k are in the reciprocal axes of the conventional cell."], "values": {"band_gap_eV": 5.49, "gap_type": "indirect, but nearly direct", "valence_top_at": "zone-boundary point k = (0, 0, 0.5)", "conduction_bottom_at": "zone-boundary point k = (0.5, 0, −0.5)", "least_direct_gap_eV": 5.52, "least_direct_gap_at": "zone-boundary point k = (0.5, 0, −0.5)", "band_gap_with_spin_orbit_eV": 5.49}, "structure": {"cell": {"a": 7.034, "b": 12.124, "c": 7.399, "beta": 91.98}, "sites": [["C", "2a", 0.0086, 0, 0.3136], ["C", "2a", 0.0331, 0.5436, 0.5021], ["C", "2a", 0.0518, 0.6722, 0.5204], ["C", "2a", 0.0908, 0.9956, 0.6481], ["C", "2a", 0.1142, 0.5527, 0.833], ["C", "2a", 0.2568, 0.5398, 0.4832], ["C", "2a", 0.2634, 0.6559, 0.571], ["C", "2a", 0.3027, 0.5908, 0.7561], ["C", "2a", 0.3221, 0.7244, 0.019], ["C", "2a", 0.3753, 0.4922, 0.6423], ["C", "2a", 0.4071, 0.2042, 0.1933], ["C", "2a", 0.4145, 0.7382, 0.5177], ["C", "2a", 0.4352, 0.6438, 0.9043], ["C", "2a", 0.4772, 0.2925, 0.3231], ["C", "2a", 0.4788, 0.0521, 0.9767], ["H", "2a", 0.0407, 0.2148, 0.3861], ["H", "2a", 0.0595, 0.0333, 0.7777], ["H", "2a", 0.0361, 0.7105, 0.3869], ["H", "2a", 0.033, 0.6222, 0.8852], ["H", "2a", 0.0692, 0.9065, 0.6588], ["H", "2a", 0.1354, 0.494, 0.9436], ["H", "2a", 0.2411, 0.0092, 0.6226], ["H", "2a", 0.2302, 0.6796, 0.1095], ["H", "2a", 0.2312, 0.7793, 0.9371], ["H", "2a", 0.2979, 0.5268, 0.3439], ["H", "2a", 0.3456, 0.4092, 0.6925], ["H", "2a", 0.3183, 0.1445, 0.2622], ["H", "2a", 0.3498, 0.8017, 0.4307], ["H", "2a", 0.3567, 0.3384, 0.3736], ["H", "2a", 0.3768, 0.0025, 0.0499], ["H", "2a", 0.4175, 0.7753, 0.1031], ["H", "2a", 0.405, 0.0875, 0.8584], ["H", "2a", 0.4107, 0.4969, 0.0699], ["H", "2a", 0.4333, 0.8514, 0.7466], ["H", "2a", 0.473, 0.9976, 0.3841], ["H", "2a", 0.4811, 0.1951, 0.5639], ["O", "2a", 0.1295, 0.931, 0.284], ["Br", "2a", 0.2181, 0.2722, 0.0168]], "relaxed_in": "r²SCAN+rVV10", "starting_structure": "a measured one from the Crystallography Open Database"}, "ground_state": {"method": "r²SCAN+rVV10", "program": "dft", "energy_above_hull_meV_per_atom": 145, "band_gap_eV": 4.18, "magnetic_order": "none"}, "notes_on_the_results": {"notes": ["Spin–orbit coupling doesn't change the gap in r²SCAN on this structure, and so is taken not to change HSE06's.", "The remaining notes are on the crystal's structure and ground state.", "Its volume ends 7% smaller than in the measured structure from which it began. The calculation leaves out thermal and zero-point expansion."]}, "run_times": {"this_property": ["HSE06 single point with band energies (76 atoms, 8 k-points, bands at 4 k-points): 50 s on 16 vCPUs (Intel Xeon).", "r²SCAN single point, 2 runs (76 atoms): 11 s (18 k-points) and 45 s (72 k-points) on 16 vCPUs.", "r²SCAN single point with band energies, 3 runs (76 atoms, 18 k-points): from 16 s (bands at 31 k-points) to 50 s (bands at 69 k-points) on 16 vCPUs, summing to 1.7 min.", "r²SCAN+SOC single point with band energies (76 atoms, 18 k-points, with a search for the band edges over many further k-points): 1.8 min on 16 vCPUs (AMD EPYC).", "Together these used 84 vCPU-minutes.", "Of these, the runs added for a study of the band edges with spin–orbit coupling (methods run: r²SCAN, r²SCAN+SOC) used 70 vCPU-minutes.", "A calculation may also rest on runs that weren't added for it."]}}